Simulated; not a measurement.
{"formula": "MnCu4In", "space_group": "P6_3mc", "property": "plasma frequency and Fermi velocity", "method": {"name": "r²SCAN", "program": "The DFT code and BoltzTraP2 26.3.1", "known_error": "In our tests on 28 metals, its plasma frequencies missed the measured ones by 13% in the median and were mostly too high, most of all in the magnets Fe and FeSn, at 1.7 and 2.6 times the measured."}, "notes": ["BoltzTraP2 interpolated the bands from 1596 irreducible k-points. The sums over the Fermi surface are at 300 K, without spin–orbit coupling. The plasma frequency is Drude's, unscreened. All electrons are taken to have one mean free path λ, which isn't calculated. Correlations that make electrons heavier are left out.", "These are the figures of the magnetic order that is given, and can change much with that order.", "The remaining notes are on the crystal's structure and ground state.", "r²SCAN can give a metal moments that are too large, or that the real one lacks, and can choose the wrong order."], "structure": {"cell": {"a": 4.91, "c": 7.886}, "sites": [["Mn", "2b", "1/3", "2/3", 0], ["Cu", "2a", 0, 0, 0.0642], ["Cu", "6c", 0.1694, 0.8306, 0.3143], ["In", "2b", "1/3", "2/3", 0.6263]], "relaxed_in": "r²SCAN", "starting_structure": "a calculated one from the Materials Project"}, "values": {"plasma_frequency_eV": 4.69, "rms_fermi_velocity_1e5_m_per_s": 6.57, "resistivity_times_mean_free_path_1e-16_ohm_m2": 17.4, "lowest_plasma_frequency_eV": 3.69, "highest_plasma_frequency_eV": 5.11, "resistivity_times_mean_free_path_along_best_axis_1e-16_ohm_m2": 15.3, "resistivity_times_mean_free_path_along_worst_axis_1e-16_ohm_m2": 24.1, "spin_polarisation_of_current_percent": 73}, "ground_state": {"method": "r²SCAN", "program": "dft", "energy_above_hull_meV_per_atom": 0, "magnetic_order": "ferromagnetic"}, "notes_on_the_results": {"notes": ["The plasma frequency is 5.11 eV in the ab plane and 3.69 along c, with a root mean square of 4.69.", "The resistivity times λ is 15.3 × 10⁻¹⁶ Ω m² in the ab plane and 24.1 along c, with a harmonic mean of 17.4.", "The mean plasma frequency is 4.36 eV for the majority spin and 1.72 eV for the minority spin, which add in squares. In these sums the two spins have 0.17 and 0.10 states per eV and atom, with root-mean-square velocities of 7.71 and 3.96 × 10⁵ m/s. With one relaxation time, the current's spin polarisation is 73%, in favour of the majority spin."]}, "run_times": {"this_property": ["r²SCAN single point with band energies, 14 runs (12 atoms, 700 k-points, spin-polarised): from 32 s (bands at 56 k-points) to 2.0 min (bands at 280 k-points) on 16 vCPUs, summing to 15 min.", "BoltzTraP2, band interpolation and Boltzmann transport, 5 runs (12 atoms): from 23 s (12 bands, 120 irreducible k-points) to 64 s (13 bands, 1,596 irreducible k-points) on 4 vCPUs (Intel Xeon), summing to 2.9 min.", "Together these used 4.2 vCPU-hours."]}}